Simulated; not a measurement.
{"material": "Cmc2₁ Si₂N₂O(100) on Fm-3m Ir(111)", "what": "A dielectric film's permittivity, and the inverse capacitance of its ideal interface, calculated in r²SCAN+rVV10", "check_against_measurements": "The interface capacitance from this method failed its check against measurements, so it is only an ideal, abrupt interface's and shouldn't be taken for a real device's. On six measured capacitors it did worse than guessing, being about 60 m²/F too low for two of amorphous Al₂O₃, for which sapphire stood in, and from 7 too low to 9 too high for the others. The permittivities were far better than guessing, but also missed the bars that were set beforehand: the static one through a few crystals with soft modes, and the electronic one narrowly.", "cell": {"method": "Both lattices are from r²SCAN+rVV10 in VASP, and the electrode is strained to fit the film. This is the pair's smallest fit, whose faces needn't be those that would grow. The learned potential PET-MAD, with D3's dispersion, relaxed 32 placings and chose the endings and how the two lie. r²SCAN+rVV10 in our DFT code then relaxed the stack to 0.01 eV/Å, within any symmetry that it nearly had, and with the electrode's last 3 Å held where that potential left it. The DFT runs have no spin. It wasn't searched for unstable modes, and nothing tests whether the two would react.", "film": {"bulk_lattice_lengths_A": [8.874, 5.489, 4.849], "atoms": 50, "thickness_between_outer_atoms_A": 22.0, "plane_at_the_interface_before_relaxing": "1 O"}, "electrode": {"bulk_lattice_lengths_A": [3.833, 3.833, 3.833], "atoms": 20, "thickness_between_outer_atoms_A": 8.8, "plane_at_the_interface_before_relaxing": "4 Ir", "strain_in_the_plane": "+3.3% and +1.3%"}, "shortest_distance_across": "2.09 Å, from the electrode's Ir to the film's O"}, "with_frozen_ions": {"method": "r²SCAN+rVV10, with electrons and then holes drawn in by a charged sheet over the film. The ions are frozen.", "program": "our DFT code", "no_value": "The gate changed the filling of the film's own levels by more than our limit, which is 2% of the added carriers, with both electrons and holes. That says nothing of a real stack's leakage, since this functional's gaps are too narrow and the levels may belong to the film's cut faces."}, "bulk_crystal": {"method": "The dielectric response of the film's bulk crystal in r²SCAN+rVV10, along the film's normal, at 0 K and in a fixed cell", "program": "our DFT code", "known_error": "Against measurements, the electronic value was 5% too high on average (41 crystals). The static one was a median of 5% off (43), but up to 60% too high where a mode is soft, and over three times too high in rutile.", "pressure_at_this_lattice_GPa": -0.4, "static_permittivity": 5.38, "electronic_permittivity": 3.03}, "structure": {"about": "As relaxed above. The first 50 atoms are the film's.", "cell_in_the_plane_A": [[4.849, 0.0], [0.0, 5.489]], "symbols": "O Si Si N N N N Si Si O O Si Si N N N N Si Si O O Si Si N N N N Si Si O O Si Si N N N N Si Si O O Si Si N N N N Si Si O Ir Ir Ir Ir Ir Ir Ir Ir Ir Ir Ir Ir Ir Ir Ir Ir Ir Ir Ir Ir", "positions_A": "0.44 1.56 38.11; 0.17 1.88 36.65; 2.51 3.50 36.13; 3.33 2.08 36.08; 0.87 3.46 36.08; 0.86 0.74 35.45; 3.32 4.85 35.59; 2.53 0.86 35.17; 0.14 4.72 35.17; 0.33 4.29 33.61; 2.85 1.13 33.60; 4.96 4.64 32.04; 2.54 0.81 32.04; 3.28 4.79 31.67; 0.86 0.67 31.69; 0.86 3.41 31.10; 3.29 2.05 31.10; 2.54 3.56 30.73; 4.96 1.90 30.74; 0.37 1.54 29.17; 2.80 3.90 29.17; 4.96 1.90 27.61; 2.54 3.56 27.60; 3.28 2.04 27.24; 0.86 3.41 27.26; 0.86 0.67 26.66; 3.28 4.79 26.66; 2.54 0.82 26.29; 4.96 4.64 26.31; 0.38 4.28 24.75; 2.80 1.16 24.72; 4.96 4.61 23.18; 2.54 0.79 23.16; 3.28 4.75 22.83; 0.86 0.63 22.82; 0.86 3.37 22.26; 3.29 2.01 22.19; 2.53 3.53 21.87; 4.97 1.86 21.86; 0.47 1.53 20.31; 2.71 3.93 20.31; 0.12 1.82 18.74; 2.51 3.50 18.76; 3.27 1.96 18.55; 0.86 3.32 18.28; 0.85 0.56 17.77; 3.30 4.71 17.82; 2.54 0.73 17.60; 4.94 4.52 17.23; 3.00 1.25 16.10; 1.57 1.31 6.00; 4.82 1.31 8.13; 0.77 2.66 10.30; 1.55 1.31 12.51; 0.02 1.34 14.61; 1.57 4.05 6.00; 4.82 4.05 8.13; 0.78 5.43 10.31; 1.64 4.04 12.54; 0.04 4.10 14.85; 4.00 2.68 6.00; 2.39 2.68 8.13; 3.21 4.05 10.32; 4.03 2.70 12.50; 2.42 2.72 14.64; 4.00 5.42 6.00; 2.39 5.43 8.13; 3.19 1.30 10.31; 4.03 5.42 12.49; 2.44 5.39 14.60"}, "run_times": ["structure search with the learned potential PET-MAD and D3 (70 atoms): 166 s on 16 vCPUs (AMD EPYC).", "r²SCAN+rVV10 relaxation of the stack in our DFT code (70 atoms): 275 s on 16 vCPUs (AMD EPYC).", "r²SCAN+rVV10 gating of the stack with frozen ions in our DFT code, 2 runs (70 atoms): 325 to 342 s each on 16 vCPUs (AMD EPYC).", "r²SCAN+rVV10 dielectric response of the bulk crystal in our DFT code (10 atoms): 39 s on 16 vCPUs (AMD EPYC)."]}